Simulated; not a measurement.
{"film": "hydrogenated amorphous silicon nitride (SiN:H) with 20% H", "guest": "Ta", "method": "Plane-wave PAW DFT in our DFT code, at Γ, in fixed periodic cells with one added atom of the guest. Many starts were proposed by a learned potential, and r²SCAN found every structure here, with a cutoff of 330 eV, coarse grids and a held total spin. Energies are single points at those structures, with a free spin and the program's search for lower electronic states, in r²SCAN, r²SCAN+rVV10 and PBEsol at 570 eV, and in HSE06 and DD-PBE0 at 510 eV. (The cutoffs are smooth, and the program's warnings quote their upper ends, 10% higher.) Another method may prefer another site, spin or path than r²SCAN's. DD-PBE0 is PBE0 with 1/ε∞ of exact exchange, here 0.28. A full shell with a wide gap was tested for a magnetic state only in r²SCAN. There is no spin–orbit coupling, and no thermal or zero-point term. A cell's highest filled and lowest empty Kohn–Sham levels are given where they lie at the guest, shifted for its images, which can put them outside the gap.", "cells": "The film is modelled by 5 periodic cells, with no surface, which were chosen from 12 for a low energy and a wide gap. Each was built from chosen groups, with no dangling bond, by Wooten, Winer and Weaire's bond switching on our own rough springs, at a chosen 2.5 g/cm³, so its chemistry is assumed, and a deposited film has more defects. The learned potential PET-MAD-S 1.6 then relaxed each, with or without a brief anneal, and kept whichever of 40 or more local disturbances lowered it, and r²SCAN+rVV10 relaxed it to zero stress. This record uses 4 of them. Once relaxed, the fourth has one twofold N.", "check_against_measurements": "We found no measured energy of solution or charge level to check these against. Ten ions' bonds in silica, two silicate glasses and As₂Se₃ were a mean of 3.7% from those in X-ray absorption, and mostly too long, which missed our mark of 3%. The measured ions have compensating charges nearby, which these lack, and six are in a glass of another composition.", "known_errors": "Cells scatter by a median 0.14 eV, and in 10 trials another seed's first search moved the stablest energy by a mean of 0.15 eV (each about 6% of a typical one), and at worst by 0.65 eV. In cells four times as large, 9 energies at charge +1 moved by a mean of 0.02 eV (about 1%), 16 at +2 by 0.10 eV (2%), and 10 at higher charges by 0.25 eV (5%), and at worst by 0.53 eV. About a tenth of charged sites have a potential that is centred away from the guest, and can be further off. VASP's r²SCAN, at the same structures, differed from 21 energies of solution by a mean of 0.04 eV (1.5%). A search twice as hard found a site over 0.1 eV lower for 16 of 81 charges, and ended that much higher for 3. Real films have rarer and deeper sites, and other defects, than a few small cells do, and their density may differ.", "film_alone": {"atoms_in_a_cell": {"Si": 44, "N": 62, "H": 26}, "density_g_per_cm3": 2.55, "r²SCAN_permittivity_at_Γ_as_a_median_of_three_cells": {"static": 6.71, "optical": 3.53}, "gap_at_Γ_eV": {"r²SCAN": 4.3, "r²SCAN+rVV10": 4.19, "PBEsol": 3.71, "HSE06": 5.17, "DD-PBE0": 6.19}, "flaws_summed_over_these_cells": {"N with 4 bonds": 1, "N with 2 bonds": 1}}, "definitions": "An energy of solution is that of moving one atom from its own crystal (bcc Ta, relaxed in each semilocal method on a dense mesh), or from the vacuum, to the lowest site found in a cell. Any electrons go to or from the middle of that method's gap. A real contact sets another Fermi level, and each eV higher adds the charge × 1 eV, so a negative energy needn't mean that the metal dissolves. A charge is the whole cell's, and needn't be the guest's oxidation state. Its images are corrected by Kumagai and Oba's scheme. Charges from 0 to +4 were tried. A learned potential relaxed over 100 starts in a cell, in its voids and its bonds, and at each charge r²SCAN relaxed the lowest few and some others. The guest replaces no atom, so a slow reaction with the film could end lower. A charge has values only if r²SCAN leaves no loose electron, hole or spin in the film in at least half of the cells, though the film's own bonds may take up or give a pair of electrons. A level under 0 or over the gap lies in a band. Two of the film's atoms count as bonded up to 0.33 Å over their covalent radii's sum, unless both are Si, Ge, B or P and they share two or more N, O or C neighbours. A bond is listed as broken or made only if their distance also changes by over 0.5 Å, and a metal's contacts with metals, Si or Ge aren't listed.", "stablest_charge_at_mid-gap": {"r²SCAN": "0", "r²SCAN+rVV10": "0", "PBEsol": "+1", "HSE06": "+1", "DD-PBE0": "+1"}, "its_mean_energy_of_solution_eV": {"from_its_crystal": {"r²SCAN": 1.44, "r²SCAN+rVV10": 1.32, "PBEsol": 1.58}, "from_the_free_atom": {"r²SCAN": -6.48, "r²SCAN+rVV10": -6.99, "PBEsol": -7.35, "HSE06": -5.99, "DD-PBE0": -5.98}}, "references'_moments_μB": {"the_free_atom": 3.0}, "mean_charge_levels_over_the_valence_edge_eV": {"r²SCAN": {"+4/+3": 0.18, "+3/+1": 0.65, "+1/0": 2.0}, "r²SCAN+rVV10": {"+4/+3": 0.19, "+3/+1": 0.64, "+1/0": 1.99}, "PBEsol": {"+4/+3": -0.09, "+3/+1": 0.57, "+1/0": 1.88}, "HSE06": {"+4/+3": 0.8, "+3/+1": 1.38, "+1/0": 2.61}, "DD-PBE0": {"+4/+3": 1.35, "+3/+2": 1.91, "+2/+1": 1.94, "+1/0": 3.14}}, "methods_agree_on": {"the_stablest_charge": false, "the_sign_from_its_crystal": true, "the_sign_from_the_free_atom": true}, "by_charge": {"0": {"mean_from_its_crystal_eV": {"r²SCAN": 1.44, "r²SCAN+rVV10": 1.32, "PBEsol": 1.6}, "mean_from_the_free_atom_eV": {"r²SCAN": -6.48, "r²SCAN+rVV10": -6.99, "PBEsol": -7.33, "HSE06": -5.96, "DD-PBE0": -5.93}, "r²SCAN_lowest_sites": {"cell 1": {"film's_bonds_changed": {"broken": {"Si–N": 1, "N–H": 2}, "made": {"Si–H": 1}}, "neighbours_Å": "H 1.74, N 2.04, N 2.07, N 2.10, N 2.25, N 2.51", "guest's_Bader_charge_e": 2.15, "cell's_moment_μB": 1.0, "guest's_Hirshfeld_moment_μB": 0.6, "highest_filled_level": {"over_the_film's_valence_edge_eV": 2.17, "share_on_the_guest": 0.45}, "lowest_empty_level": {"over_the_film's_valence_edge_eV": 3.54, "share_on_the_guest": 0.52}}, "cell 2": {"from_its_crystal_eV": 1.6, "film's_bonds_changed": {"broken": {"N–H": 2}}, "neighbours_Å": "H 1.79, H 1.81, N 2.06, N 2.15, N 2.18, N 2.51, N 2.71", "guest's_Bader_charge_e": 2.14, "cell's_moment_μB": 1.0, "guest's_Hirshfeld_moment_μB": 0.71, "highest_filled_level": {"over_the_film's_valence_edge_eV": 2.07, "share_on_the_guest": 0.51}, "lowest_empty_level": {"over_the_film's_valence_edge_eV": 3.52, "share_on_the_guest": 0.51}, "atoms_within_3.6_Å_of_the_guest_xyz": "H -1.22 -0.77 -1.05; H -0.58 1.02 -1.38; N -1.16 1.20 1.20; N 0.75 -2.01 -0.07; N 1.11 1.86 -0.24; N 0.61 -0.20 2.43; N 2.59 -0.15 -0.79; Si 0.81 1.98 -2.00; Si -0.18 1.40 2.60; Si 2.42 -1.77 -0.20; Si 2.76 1.28 0.15; H -1.96 0.39 -2.34; N -1.29 -2.29 1.65; H 0.92 0.82 -2.92; Si -0.37 -3.15 0.41; H 2.66 -0.05 -1.80; H -2.46 0.03 2.11; H -2.89 -1.47 -0.12; Si 0.63 3.26 0.68; Si -0.14 -1.78 2.89; Si -2.07 2.61 0.83; Si 2.38 -0.34 2.52"}, "cell 3": {"from_its_crystal_eV": 1.38, "film's_bonds_changed": {"broken": {"N–H": 2}}, "neighbours_Å": "H 1.77, H 1.77, N 2.10, N 2.21, N 2.35, N 2.38, N 2.41", "guest's_Bader_charge_e": 2.1, "cell's_moment_μB": 1.0, "guest's_Hirshfeld_moment_μB": 0.74, "highest_filled_level": {"over_the_film's_valence_edge_eV": 2.27, "share_on_the_guest": 0.57}, "lowest_empty_level": {"over_the_film's_valence_edge_eV": 3.78, "share_on_the_guest": 0.52}, "atoms_within_3.6_Å_of_the_guest_xyz": "H 0.88 -1.42 0.59; H -1.03 -0.92 1.12; N 0.88 1.89 -0.26; N -1.35 1.62 0.67; N 0.93 0.51 2.10; N 1.41 -0.41 -1.88; N -0.78 -1.89 -1.29; H 1.57 -0.28 1.95; H -0.46 -2.52 -0.55; Si -0.45 2.96 0.09; Si 2.54 1.63 -0.20; Si 0.38 -1.66 -2.61; Si 1.46 1.15 -2.72; Si -0.13 -0.19 3.35; Si -2.02 1.57 2.20; N 3.40 0.08 0.04; N -0.26 1.50 -3.06; Si 3.14 -0.69 -1.46; N -1.81 0.05 3.09"}, "cell 4": {"from_its_crystal_eV": 1.05, "film's_bonds_changed": {"broken": {"Si–N": 2, "N–H": 1}, "made": {"Si–N": 2, "Si–H": 1}}, "neighbours_Å": "H 1.90, H 1.93, N 1.98, N 2.20, N 2.27, N 2.36", "guest's_Bader_charge_e": 1.96, "cell's_moment_μB": 1.0, "guest's_Hirshfeld_moment_μB": 0.73, "highest_filled_level": {"over_the_film's_valence_edge_eV": 1.72, "share_on_the_guest": 0.54}, "lowest_empty_level": {"over_the_film's_valence_edge_eV": 2.9, "share_on_the_guest": 0.45}, "atoms_within_3.6_Å_of_the_guest_xyz": "H -1.25 1.40 0.20; H 0.82 -0.83 -1.54; N 1.45 1.34 -0.18; N 0.50 0.58 2.06; N 0.80 -1.88 0.98; N -1.63 -1.42 0.93; Si -1.06 1.75 -1.42; H -2.43 -1.45 0.29; Si 0.89 -1.06 2.54; H 1.74 -2.23 0.76; Si -0.65 -2.84 0.72; Si 1.96 1.84 1.45; Si 2.28 -1.22 -1.99; Si 1.57 2.49 -1.50; N -0.04 3.16 -1.39; N -0.80 -3.27 -0.95; Si -0.71 1.18 3.22"}}}, "+1": {"mean_from_its_crystal_eV": {"r²SCAN": 1.59, "r²SCAN+rVV10": 1.42, "PBEsol": 1.58}, "mean_from_the_free_atom_eV": {"r²SCAN": -6.33, "r²SCAN+rVV10": -6.88, "PBEsol": -7.35, "HSE06": -5.99, "DD-PBE0": -5.98}, "r²SCAN_lowest_sites": {"cell 1": {"from_its_crystal_eV": 1.68, "charge_correction_in_that_eV": 0.23, "film's_bonds_changed": {"broken": {"Si–N": 1, "N–H": 2}, "made": {"Si–H": 1}}, "neighbours_Å": "H 1.74, N 1.98, N 2.01, N 2.05, N 2.28, N 2.57, N 2.71, N 2.77", "guest's_Bader_charge_e": 2.49, "cell's_moment_μB": 0, "highest_filled_level": {"over_the_film's_valence_edge_eV": -0.41, "share_on_the_guest": 0.03}, "lowest_empty_level": {"over_the_film's_valence_edge_eV": 2.31, "share_on_the_guest": 0.5}, "atoms_within_3.6_Å_of_the_guest_xyz": "H -0.06 -1.62 0.64; N -1.37 0.32 1.40; N 1.68 -0.07 1.11; N -0.56 -1.18 -1.59; N -1.95 0.69 -0.95; N 1.93 -0.56 -1.60; Si -2.65 -0.28 0.40; N 1.22 2.05 -1.29; N 0.04 2.62 0.88; H 1.96 1.97 -0.56; Si 2.76 -0.74 -0.02; Si -1.81 -0.31 -2.33; Si -1.46 2.07 1.63; Si 0.82 -1.77 -2.33; Si 1.96 0.98 -2.46; Si 1.76 0.19 2.82; N -2.86 -1.85 -0.24; Si -2.30 2.39 -0.97; Si 0.37 3.44 -0.60"}, "cell 2": {"from_its_crystal_eV": 1.58, "charge_correction_in_that_eV": 0.26, "film's_bonds_changed": {"broken": {"N–H": 2}}, "neighbours_Å": "H 1.73, H 1.73, N 2.03, N 2.04, N 2.25, N 2.46, N 2.76, N 2.88", "guest's_Bader_charge_e": 2.39, "cell's_moment_μB": 0, "lowest_empty_level": {"over_the_film's_valence_edge_eV": 2.34, "share_on_the_guest": 0.46}}, "cell 3": {"from_its_crystal_eV": 1.33, "charge_correction_in_that_eV": 0.25, "film's_bonds_changed": {"broken": {"N–H": 2}}, "neighbours_Å": "H 1.75, H 1.75, N 2.04, N 2.10, N 2.28, N 2.38, N 2.42", "guest's_Bader_charge_e": 2.44, "cell's_moment_μB": 0, "lowest_empty_level": {"over_the_film's_valence_edge_eV": 1.99, "share_on_the_guest": 0.57}, "atoms_within_3.6_Å_of_the_guest_xyz": "H -1.10 -0.89 1.04; H 0.75 -1.46 0.62; N 0.88 1.82 -0.25; N -1.35 1.49 0.61; N 0.92 0.44 2.04; N 1.36 -0.44 -1.90; N -0.83 -1.87 -1.29; H 1.60 -0.34 2.03; H -0.53 -2.55 -0.58; Si -0.47 2.91 0.04; Si 2.56 1.63 -0.26; Si 0.34 -1.70 -2.65; N 3.32 0.03 0.00; Si -2.05 1.48 2.16; Si 1.44 1.10 -2.79; Si -0.15 -0.25 3.33; N -0.28 1.45 -3.10; Si 3.11 -0.73 -1.51; N -1.84 -0.04 3.04"}, "cell 4": {"from_its_crystal_eV": 1.78, "charge_correction_in_that_eV": 0.31, "film's_bonds_changed": {"broken": {"Si–H": 1, "Si–N": 2}, "made": {"Si–N": 1, "Si–H": 1}}, "neighbours_Å": "H 1.89, N 1.90, H 1.93, N 2.24, N 2.25, N 2.37, Si 2.75", "guest's_Bader_charge_e": 2.17, "cell's_moment_μB": 0, "highest_filled_level": {"over_the_film's_valence_edge_eV": -0.24, "share_on_the_guest": 0.16}, "lowest_empty_level": {"over_the_film's_valence_edge_eV": 1.64, "share_on_the_guest": 0.51}}}}, "+2": {"mean_from_its_crystal_eV": {"r²SCAN": 3.13, "r²SCAN+rVV10": 2.92, "PBEsol": 2.98}, "mean_from_the_free_atom_eV": {"r²SCAN": -4.79, "r²SCAN+rVV10": -5.38, "PBEsol": -5.96, "HSE06": -4.78, "DD-PBE0": -4.82}, "r²SCAN_lowest_sites": {"cell 1": {"from_its_crystal_eV": 3.09, "charge_correction_in_that_eV": 0.93, "film's_bonds_changed": {"broken": {"Si–N": 2, "N–H": 1}, "made": {"Si–N": 1}}, "neighbours_Å": "H 1.73, N 2.00, N 2.00, N 2.01, N 2.29, N 2.56", "guest's_Bader_charge_e": 2.53, "cell's_moment_μB": 1.0, "guest's_Hirshfeld_moment_μB": 0.01, "lowest_empty_level": {"over_the_film's_valence_edge_eV": 1.53, "share_on_the_guest": 0.18}, "atoms_within_3.6_Å_of_the_guest_xyz": "H 0.04 -1.58 -0.69; N 1.88 -0.63 0.22; N -1.05 0.21 -1.68; N -1.22 -0.84 1.36; N 0.35 2.26 -0.12; N 1.19 1.12 1.97; Si 2.13 -0.34 1.93; Si -2.55 -1.59 0.49; H -0.51 -2.43 -1.86; Si -1.81 1.75 -1.83; Si 1.82 2.38 0.89; Si -1.22 2.83 0.65; N -2.48 1.97 -0.22; Si -0.59 -1.10 3.01; H 2.36 1.61 -1.60; Si 2.89 -1.27 -1.03; N 1.12 -1.47 2.78; N 1.67 1.75 -2.35; Si -1.39 -0.82 -3.06; N -1.19 2.38 2.31; N 2.12 -1.06 -2.63; Si 0.76 3.06 -1.71"}, "cell 2": {"from_its_crystal_eV": 3.23, "charge_correction_in_that_eV": 0.95, "film's_bonds_changed": {"broken": {"Si–N": 3}, "made": {"Si–N": 2}}, "neighbours_Å": "N 2.03, N 2.04, H 2.13, N 2.21, N 2.46, Si 2.50, N 2.63", "guest's_Bader_charge_e": 1.99, "cell's_moment_μB": 1.0, "guest's_Hirshfeld_moment_μB": 0.68, "highest_filled_level": {"over_the_film's_valence_edge_eV": 0.42, "share_on_the_guest": 0.54}, "lowest_empty_level": {"over_the_film's_valence_edge_eV": 1.94, "share_on_the_guest": 0.45}}, "cell 3": {"from_its_crystal_eV": 3.08, "charge_correction_in_that_eV": 0.73, "film's_bonds_changed": {"broken": {"Si–N": 4}, "made": {"Si–N": 4}}, "neighbours_Å": "N 2.03, N 2.07, N 2.43, N 2.53, N 2.53, Si 2.72", "guest's_Bader_charge_e": 1.68, "cell's_moment_μB": 1.0, "guest's_Hirshfeld_moment_μB": 0.72, "highest_filled_level": {"over_the_film's_valence_edge_eV": 0.98, "share_on_the_guest": 0.6}, "lowest_empty_level": {"over_the_film's_valence_edge_eV": 2.0, "share_on_the_guest": 0.59}, "atoms_within_3.6_Å_of_the_guest_xyz": "N -1.32 0.92 -1.23; N 1.45 1.40 -0.48; N 1.58 0.07 1.85; N 1.50 -2.04 0.14; N -2.16 -1.33 -0.05; Si -1.52 1.50 1.69; Si -2.73 0.29 -0.47; Si 2.62 0.80 0.59; H -1.10 -0.22 -2.87; H -0.75 2.72 1.30; N -0.49 -2.59 -1.74; Si 1.98 -1.62 1.86; Si 0.25 -3.22 -0.27; H -1.17 0.94 3.00; N -3.09 1.01 1.01; Si -1.09 2.24 -2.33; Si 2.78 -1.68 -1.08; N -0.68 -3.16 1.21; Si 1.35 3.00 -1.06; Si -2.25 -2.31 1.41; Si -2.20 -2.42 -1.43"}, "cell 4": {"from_its_crystal_eV": 3.13, "charge_correction_in_that_eV": 0.98, "film's_bonds_changed": {"broken": {"Si–H": 1}}, "neighbours_Å": "H 1.79, N 2.13, N 2.21, N 2.28, N 2.28, Si 2.64", "guest's_Bader_charge_e": 1.89, "cell's_moment_μB": 1.0, "guest's_Hirshfeld_moment_μB": 0.71, "highest_filled_level": {"over_the_film's_valence_edge_eV": 0.11, "share_on_the_guest": 0.53}, "lowest_empty_level": {"over_the_film's_valence_edge_eV": 1.48, "share_on_the_guest": 0.54}, "atoms_within_3.6_Å_of_the_guest_xyz": "H -0.93 0.34 -1.49; N 1.08 1.83 0.13; N 0.58 -1.86 1.05; N 0.35 0.60 2.17; N -1.75 -1.17 0.89; Si 1.80 -0.82 -1.75; H -2.52 -1.09 0.22; H 1.51 -2.21 0.80; Si 0.69 -1.04 2.61; Si -0.91 -2.70 0.70; Si 1.81 1.56 1.75; Si -0.03 3.15 0.54; H -1.14 2.71 1.34; N -1.08 -3.04 -1.01; N 3.20 0.11 -1.27; Si 1.31 2.87 -1.51; H 0.23 1.77 -3.05"}}}, "+3": {"mean_from_its_crystal_eV": {"r²SCAN": 4.58, "r²SCAN+rVV10": 4.33, "PBEsol": 4.16}, "mean_from_the_free_atom_eV": {"r²SCAN": -3.33, "r²SCAN+rVV10": -3.98, "PBEsol": -4.77, "HSE06": -3.58, "DD-PBE0": -3.63}, "r²SCAN_lowest_sites": {"cell 1": {"from_its_crystal_eV": 4.86, "charge_correction_in_that_eV": 2.25, "film's_bonds_changed": {"broken": {"N–H": 1}}, "neighbours_Å": "H 1.76, N 1.99, N 2.10, N 2.16, N 2.20, N 2.34, N 2.35", "guest's_Bader_charge_e": 2.52, "cell's_moment_μB": 0, "lowest_empty_level": {"over_the_film's_valence_edge_eV": 1.0, "share_on_the_guest": 0.51}, "atoms_within_3.6_Å_of_the_guest_xyz": "H -0.19 0.12 -1.74; N 1.27 -0.73 1.35; N -2.08 0.05 -0.32; N 1.10 1.60 -0.93; N -0.26 1.88 1.13; N 1.65 -1.08 -1.27; N -0.80 -1.92 -1.10; H 1.91 1.67 -0.26; Si 1.64 0.45 -2.21; Si 2.47 -1.36 0.31; H -1.13 -2.62 -0.46; Si -2.06 -0.92 -1.83; Si 0.09 2.98 -0.33; N -1.80 -0.38 2.39; Si -1.78 1.45 2.12; Si 0.60 -2.34 -2.03; Si -2.60 1.75 -0.49; Si -2.85 -1.00 1.06; Si 1.19 2.28 2.22; N -1.49 2.93 -0.94; Si 1.42 -0.40 3.10"}, "cell 2": {"from_its_crystal_eV": 4.95, "charge_correction_in_that_eV": 2.14, "film's_bonds_changed": {"broken": {"Si–N": 3}, "made": {"Si–N": 2}}, "neighbours_Å": "N 1.97, N 1.99, H 2.03, N 2.17, N 2.44, Si 2.62, N 2.81, N 2.87", "guest's_Bader_charge_e": 2.26, "cell's_moment_μB": 0, "highest_filled_level": {"over_the_film's_valence_edge_eV": -1.28, "share_on_the_guest": 0.15}, "lowest_empty_level": {"over_the_film's_valence_edge_eV": 0.6, "share_on_the_guest": 0.52}, "atoms_within_3.6_Å_of_the_guest_xyz": "N -0.53 -1.84 -0.44; N 1.82 -0.10 -0.80; H 0.46 1.87 -0.64; N -0.51 -0.52 2.04; N -0.95 1.90 1.20; Si -1.89 0.42 -1.77; H 0.30 -0.99 2.52; N -2.77 0.44 -0.19; N 1.63 -2.19 0.88; Si -0.26 1.07 2.66; Si 0.10 -2.97 0.78; Si 2.51 -1.69 -0.58; Si -0.09 3.07 0.22; Si 2.10 1.13 -1.97; Si -0.93 -2.34 -2.05; N 1.49 1.41 2.62; Si -2.69 1.87 0.77; N 1.07 0.58 -3.19; Si -1.73 -1.78 2.47; N -2.11 -1.14 -2.57"}, "cell 3": {"from_its_crystal_eV": 3.92, "charge_correction_in_that_eV": 1.71, "film's_bonds_changed": {"broken": {"Si–N": 4}, "made": {"Si–N": 4}}, "neighbours_Å": "N 2.04, N 2.06, N 2.42, N 2.46, N 2.56, N 2.81", "guest's_Bader_charge_e": 1.89, "cell's_moment_μB": 2.0, "guest's_Hirshfeld_moment_μB": 1.43, "highest_filled_level": {"over_the_film's_valence_edge_eV": 0.21, "share_on_the_guest": 0.62}, "lowest_empty_level": {"over_the_film's_valence_edge_eV": 1.53, "share_on_the_guest": 0.49}, "atoms_within_3.6_Å_of_the_guest_xyz": "N -1.41 1.06 -1.03; N 1.35 1.53 -0.33; N 1.44 -1.92 0.32; N 1.45 0.21 1.98; N -2.27 -1.17 0.17; Si 2.53 0.95 0.75; N -0.56 -2.32 -1.49; Si -2.83 0.44 -0.29; H -1.24 -0.07 -2.72; H -0.93 2.63 1.21; Si 0.16 -3.08 -0.07; Si 1.89 -1.48 2.04; Si 2.71 -1.54 -0.90; Si -1.90 1.87 2.02; H -1.23 1.00 2.99; N -0.78 -2.99 1.40; Si -1.19 2.38 -2.14; Si -2.31 -2.25 -1.22; Si 0.24 -1.76 -2.99; Si 1.26 3.14 -0.90; N 1.95 -1.51 -2.52; N 3.54 -0.33 0.10; Si -2.35 -2.16 1.61"}, "cell 4": {"from_its_crystal_eV": 4.6, "charge_correction_in_that_eV": 2.13, "film's_bonds_changed": {"broken": {"Si–H": 1, "Si–N": 1}, "made": {"Si–N": 1}}, "neighbours_Å": "H 1.76, N 1.89, N 2.13, N 2.22, N 2.24, N 2.25", "guest's_Bader_charge_e": 2.53, "cell's_moment_μB": 0, "highest_filled_level": {"over_the_film's_valence_edge_eV": -0.52, "share_on_the_guest": 0.02}, "lowest_empty_level": {"over_the_film's_valence_edge_eV": 0.83, "share_on_the_guest": 0.47}, "atoms_within_3.6_Å_of_the_guest_xyz": "H -1.53 0.66 -0.57; N 0.67 -0.54 -1.67; N 1.30 1.69 0.05; N 0.76 -1.86 0.95; N 0.58 0.49 2.10; N -1.60 -1.34 0.83; H -0.12 -0.88 -2.23; H -2.40 -1.30 0.18; H 1.70 -2.12 0.61; Si 0.91 -1.16 2.56; Si -0.68 -2.83 0.61; Si 2.04 1.45 1.68; H -0.90 2.59 1.28; Si 0.20 3.05 0.46; Si 2.30 -1.00 -2.43; N -0.85 -3.22 -1.08; Si 1.58 2.71 -1.57; Si -0.73 1.16 3.24; N 0.01 3.39 -1.19"}}}, "+4": {"mean_from_its_crystal_eV": {"r²SCAN": 6.55, "r²SCAN+rVV10": 6.24, "PBEsol": 6.11}, "mean_from_the_free_atom_eV": {"r²SCAN": -1.37, "r²SCAN+rVV10": -2.07, "PBEsol": -2.82, "HSE06": -1.79, "DD-PBE0": -1.88}, "r²SCAN_lowest_sites": {"cell 1": {"from_its_crystal_eV": 7.19, "charge_correction_in_that_eV": 3.81, "film's_bonds_changed": {"broken": {"N–H": 1}, "made": {"N–H": 1}}, "neighbours_Å": "N 1.99, N 2.06, N 2.17, N 2.24, N 2.32, N 2.34", "guest's_Bader_charge_e": 2.26, "cell's_moment_μB": 1.0, "guest's_Hirshfeld_moment_μB": 0.72, "highest_filled_level": {"over_the_film's_valence_edge_eV": -0.85, "share_on_the_guest": 0.59}, "lowest_empty_level": {"over_the_film's_valence_edge_eV": 0.86, "share_on_the_guest": 0.54}}, "cell 2": {"from_its_crystal_eV": 6.69, "charge_correction_in_that_eV": 3.44, "film's_bonds_changed": {"broken": {"Si–N": 2}, "made": {"Si–N": 3}}, "neighbours_Å": "N 2.01, N 2.19, N 2.28, N 2.34, N 2.36, N 2.56", "guest's_Bader_charge_e": 2.3, "cell's_moment_μB": 1.0, "guest's_Hirshfeld_moment_μB": 0.81, "highest_filled_level": {"over_the_film's_valence_edge_eV": -1.23, "share_on_the_guest": 0.65}, "lowest_empty_level": {"over_the_film's_valence_edge_eV": 0.11, "share_on_the_guest": 0.67}}, "cell 3": {"from_its_crystal_eV": 5.96, "charge_correction_in_that_eV": 3.54, "film's_bonds_changed": {"broken": {"Si–N": 3}, "made": {"Si–N": 3}}, "neighbours_Å": "H 1.86, N 1.95, N 2.00, N 2.30, N 2.31, N 2.48", "guest's_Bader_charge_e": 2.23, "cell's_moment_μB": 1.0, "guest's_Hirshfeld_moment_μB": 0.7, "highest_filled_level": {"over_the_film's_valence_edge_eV": -0.65, "share_on_the_guest": 0.54}, "lowest_empty_level": {"over_the_film's_valence_edge_eV": 0.59, "share_on_the_guest": 0.48}}, "cell 4": {"from_its_crystal_eV": 6.36, "charge_correction_in_that_eV": 3.6, "film's_bonds_changed": {"broken": {"Si–H": 1, "Si–N": 1, "N–H": 1}, "made": {"Si–N": 1, "N–H": 1}}, "neighbours_Å": "H 1.77, N 1.94, N 2.00, N 2.19, N 2.20, N 2.42", "guest's_Bader_charge_e": 2.59, "cell's_moment_μB": 1.0, "guest's_Hirshfeld_moment_μB": 0.03, "highest_filled_level": {"over_the_film's_valence_edge_eV": -1.37, "share_on_the_guest": 0.03}, "lowest_empty_level": {"over_the_film's_valence_edge_eV": 0.18, "share_on_the_guest": 0.49}, "atoms_within_3.6_Å_of_the_guest_xyz": "H -1.38 0.96 -0.56; N 0.70 -0.58 -1.71; N -1.30 -1.27 0.85; N 1.44 1.66 -0.03; N 0.72 0.46 2.02; N 1.01 -1.99 0.93; H -0.05 -1.00 -2.26; Si -0.51 -2.80 0.57; H -0.75 2.58 1.22; Si 1.10 -1.20 2.48; Si 2.18 1.42 1.58; Si 0.33 3.03 0.37; H 1.92 -2.33 0.64; Si -2.30 -1.04 2.23; Si 2.31 -1.10 -2.22; Si -0.56 1.17 3.17; N -2.15 0.62 2.63; N -0.71 -3.22 -1.13; Si 1.71 2.67 -1.64"}}}}, "doubts": ["Some of these results are doubtful; see the notes after them."], "notes_on_the_results": {"doubts": ["No lower charge than the stablest was tried.", "At charge 0 in cell 4, the guest binds to or undoes a flaw of the cell's own (N with 2 bonds), which may hold some of the charge, and may be rarer in a real film.", "At charge 0 in cell 4, a site that was lower only by the film's own settling was passed over.", "At charge +1 in cell 4, a site that was lower only by the film's own settling was passed over.", "At charge +1, the cells' sites rank quite differently in PBEsol than in r²SCAN, so the mean there is probably too high, and its levels unsure.", "At charge +2 in cell 4, a site that was lower only by the film's own settling was passed over.", "At charge +3 in cell 4, the guest binds to or undoes a flaw of the cell's own (N with 2 bonds), which may hold some of the charge, and may be rarer in a real film.", "At charge +3 in cell 4, a site that was lower only by the film's own settling was passed over.", "At charge +3, the cells' sites rank quite differently in PBEsol than in r²SCAN, so the mean there is probably too high, and its levels unsure.", "At charge +4 in cell 4, the guest binds to or undoes a flaw of the cell's own (N with 2 bonds), which may hold some of the charge, and may be rarer in a real film."]}, "run_times": ["the guest's starting places, by geometry alone, 4 runs: 29 to 52 s each on 4 vCPUs (Intel Xeon).", "relaxations with a learned potential, and not DFT, 40 runs (133 atoms): 6 to 34 s each on one shared H100.", "relaxations at each charge, in r²SCAN at the searches' cutoff, in our DFT code, 4 runs (133 atoms): 196 to 245 s each on one H100.", "relaxations at each charge, in r²SCAN at the searches' cutoff, in our DFT code, 3 runs (133 atoms): 1,314 to 2,621 s each on 4 vCPUs (AMD EPYC 9755).", "single points in r²SCAN, then r²SCAN+rVV10, then PBEsol, with the search for lower states, in our DFT code, 24 runs (132 to 133 atoms): 40 to 358 s each on 8 vCPUs (AMD EPYC, AMD EPYC 9755).", "single points in HSE06, then DD-PBE0, with the search for lower states, in our DFT code, 4 runs (132 atoms): 13 to 18 s each on one H200.", "relaxations of the film with the guest taken out, in r²SCAN at the searches' cutoff, in our DFT code, 9 runs (132 atoms): 69 to 608 s each on 4 vCPUs (AMD EPYC, AMD EPYC 9755).", "single points in r²SCAN, with the search for lower states, in our DFT code, 9 runs (132 atoms): 62 to 436 s each on 8 vCPUs (AMD EPYC 9755).", "single points in HSE06, then DD-PBE0, with the search for lower states, in our DFT code, 20 runs (133 atoms): 24 to 44 s each on one H100.", "the free atom in r²SCAN, in our DFT code (1 atoms): 185 s on 8 vCPUs (Intel Xeon).", "the free atom in r²SCAN+rVV10, in our DFT code (1 atoms): 312 s on 8 vCPUs (Intel Xeon).", "the free atom in PBEsol, in our DFT code (1 atoms): 91 s on 8 vCPUs (AMD EPYC).", "the free atom in HSE06, in our DFT code (1 atoms): 146 s on 8 vCPUs (AMD EPYC).", "the free atom in DD-PBE0, in our DFT code (1 atoms): 237 s on 8 vCPUs (Intel Xeon).", "the guest's own crystal, relaxed in r²SCAN, in our DFT code (1 atoms): 25 s on 8 vCPUs (Intel Xeon).", "the guest's own crystal, relaxed in r²SCAN+rVV10, in our DFT code (1 atoms): 25 s on 8 vCPUs (Intel Xeon).", "the guest's own crystal, relaxed in PBEsol, in our DFT code (1 atoms): 19 s on 8 vCPUs (AMD EPYC)."]}